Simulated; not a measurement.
{"formula": "LaCu", "space_group": "Pnma", "property": "Raman spectrum", "method": {"name": "harmonic modes at Γ, from force constants by perturbation theory in r²SCAN", "program": "The DFT code, with our own scripts for the modes and their symmetries", "known_error": "In our tests on 8 metals, half of 23 measured Raman lines were met within 2.1%, but three were 13 to 15% off."}, "notes": ["The lines' areas aren't calculated.", "The k-points can move a metal's low modes far: in our tests a denser mesh raised one by half in one metal, and made a large imaginary one real in another."], "caution": "Some of these results are doubtful; see the notes after them.", "values": {"lines_allowed_by_symmetry": 12, "strongest_line_cm-1": null, "strongest_line_percent_of_area": null, "strongest_line_efficiency_1e-9_per_cm_per_sr": null, "total_efficiency_1e-9_per_cm_per_sr": null, "lines": [{"frequency_cm-1": 49, "symmetry": "Ag", "kinetic_energy_and_motion": "La 81%, Cu 19%"}, {"frequency_cm-1": 76, "symmetry": "B3g", "kinetic_energy_and_motion": "La 100%"}, {"frequency_cm-1": 77, "symmetry": "B2g", "kinetic_energy_and_motion": "La 74%, Cu 26%"}, {"frequency_cm-1": 78, "symmetry": "Ag", "kinetic_energy_and_motion": "La 76%, Cu 24%"}, {"frequency_cm-1": 101, "symmetry": "B1g", "kinetic_energy_and_motion": "La 89%"}, {"frequency_cm-1": 104, "symmetry": "B2g", "kinetic_energy_and_motion": "La 75%, Cu 25%"}, {"frequency_cm-1": 115, "symmetry": "B2g", "kinetic_energy_and_motion": "Cu 86%"}, {"frequency_cm-1": 115, "symmetry": "Ag", "kinetic_energy_and_motion": "Cu 71%, La 29%"}, {"frequency_cm-1": 139, "symmetry": "Ag", "kinetic_energy_and_motion": "Cu 86%"}, {"frequency_cm-1": 149, "symmetry": "B2g", "kinetic_energy_and_motion": "Cu 63%, La 37%"}, {"frequency_cm-1": 151, "symmetry": "B3g", "kinetic_energy_and_motion": "Cu 100%"}, {"frequency_cm-1": 159, "symmetry": "B1g", "kinetic_energy_and_motion": "Cu 89%"}], "optical_modes_by_where_symmetry_allows_them": {"Raman": "4Ag + 2B1g + 4B2g + 2B3g", "infrared": "3B1u + B2u + 3B3u", "neither Raman nor infrared": "2Au"}}, "structure": {"cell": {"a": 7.668, "b": 4.617, "c": 5.555}, "sites": [["La", "4c", 0.1748, 0.25, 0.0933], ["Cu", "4c", 0.0319, 0.25, 0.5961]], "relaxed_in": "r²SCAN", "starting_structure": "a calculated one from the Materials Project"}, "ground_state": {"method": "r²SCAN", "program": "dft", "energy_above_hull_meV_per_atom": 0, "magnetic_order": "none"}, "notes_on_the_results": {"notes": ["In r²SCAN the crystal has no gap, so any laser would be in resonance.", "A separate calculation of its harmonic spectrum, by frozen waves, found no imaginary mode at its own wavevectors."]}, "run_times": {"this_property": ["r²SCAN DFPT Γ-point phonons with their ground state (8 atoms, 448 k-points): 11 min on 16 vCPUs (AMD EPYC)."]}}